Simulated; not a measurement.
{"series": "Ions by the loss of H from SnH₄₋ₙ(NH2)ₙ, in the gas", "what_changes": "the number of H ligands that NH2 replaces, n", "about": "These values are gathered from the members' own records, and the series may have further members that aren't given here. A pair of members is compared in the methods that have both. The methods disagree on it if two put it in opposite orders, each by more than any stated margin, and it's otherwise too close to tell if one is within that margin. Signs are counted likewise. A percentage is null where the mean size is within the margin. Agreement between methods doesn't show that they're right.", "quantities": [{"quantity": "the threshold at 0 K of dissociative attachment, with the electron on what is lost, in eV", "methods_and_checks": ["A threshold is the least energy that an electron has to bring for the parts at rest, with no barrier or resonance calculated, and a negative one means that the step gives out energy. Single points in PySCF, in a triple-zeta basis with diffuse functions (quadruple zeta for CCSD(T)), on ωB97X-D3(BJ) structures, with a shared spin–orbit shift and, unless the value is vertical, zero-point energy. A member may never have been made. Each ion has the lowest form that any start reached. Other isomers weren't searched for, and may lie lower. Thresholds of attachment aren't checked against measurements."], "members": [{"member": "e⁻ + SnH3(NH2) → SnH2(NH2) + H⁻", "ωB97M-V": 2.32, "PBE0-D3(BJ)": 2.36, "r²SCAN-D4": 2.24, "B2GP-PLYP-D3(BJ)": 2.49, "CCSD(T)": 2.39}, {"member": "e⁻ + SnH2(NH2)2 → SnH(NH2)2 + H⁻", "ωB97M-V": 2.28, "PBE0-D3(BJ)": 2.31, "r²SCAN-D4": 2.16, "B2GP-PLYP-D3(BJ)": 2.45, "CCSD(T)": 2.36}, {"member": "e⁻ + SnH(NH2)3 → Sn(NH2)3 + H⁻", "ωB97M-V": 2.22, "PBE0-D3(BJ)": 2.22, "r²SCAN-D4": 2.06, "B2GP-PLYP-D3(BJ)": 2.37, "CCSD(T)": 2.31}], "agreement": {"margin": 0.05, "all methods": {"on_each_member's_sign": {"agree": 3, "disagree": 0}, "on_each_pair's_order": {"agree": 1, "disagree": 0, "too_close_to_tell": 2}}, "PBE0-D3(BJ) against ωB97M-V": {"on_each_member's_sign": {"agree": 3, "disagree": 0}, "on_each_pair's_order": {"agree": 2, "disagree": 0, "too_close_to_tell": 1}, "mean_difference": 0.0233, "mean_absolute_difference_as_percent_of_the_mean_size": 1.0, "mean_absolute_difference_in_changes_between_members_as_percent_of_their_mean_size": 40.0}, "r²SCAN-D4 against ωB97M-V": {"on_each_member's_sign": {"agree": 3, "disagree": 0}, "on_each_pair's_order": {"agree": 2, "disagree": 0, "too_close_to_tell": 1}, "mean_difference": -0.12, "mean_absolute_difference_as_percent_of_the_mean_size": 5.3, "mean_absolute_difference_in_changes_between_members_as_percent_of_their_mean_size": 80.0}, "B2GP-PLYP-D3(BJ) against ωB97M-V": {"on_each_member's_sign": {"agree": 3, "disagree": 0}, "on_each_pair's_order": {"agree": 2, "disagree": 0, "too_close_to_tell": 1}, "mean_difference": 0.163, "mean_absolute_difference_as_percent_of_the_mean_size": 7.2, "mean_absolute_difference_in_changes_between_members_as_percent_of_their_mean_size": 20.0}, "CCSD(T) against ωB97M-V": {"on_each_member's_sign": {"agree": 3, "disagree": 0}, "on_each_pair's_order": {"agree": 1, "disagree": 0, "too_close_to_tell": 2}, "mean_difference": 0.08, "mean_absolute_difference_as_percent_of_the_mean_size": 3.5, "mean_absolute_difference_in_changes_between_members_as_percent_of_their_mean_size": 20.0}}}, {"quantity": "the threshold at 0 K of dissociative ionisation, in eV", "methods_and_checks": ["A threshold is the least energy that an electron has to bring for the parts at rest, with no barrier or resonance calculated, and a negative one means that the step gives out energy. Single points in PySCF, in a triple-zeta basis with diffuse functions (quadruple zeta for CCSD(T)), on ωB97X-D3(BJ) structures, with a shared spin–orbit shift and, unless the value is vertical, zero-point energy. A member may never have been made. Each ion has the lowest form that any start reached. Other isomers weren't searched for, and may lie lower. The check that follows covers only the members that are marked as within it. On 16 measured thresholds of dissociative ionisation (of halomethanes, three hydrides and three carbonyls), ωB97M-V is off by a mean of 0.25 eV (2.1%), which passes the limit of 3% that was set beforehand, as do its trends."], "members": [{"member": "e⁻ + SnH3(NH2) → SnH2(NH2)⁺ + H + 2 e⁻", "ωB97M-V": 9.99, "PBE0-D3(BJ)": 9.9, "r²SCAN-D4": 9.97, "B2GP-PLYP-D3(BJ)": 9.88, "CCSD(T)": 10.02}, {"member": "e⁻ + SnH2(NH2)2 → SnH(NH2)2⁺ + H + 2 e⁻", "ωB97M-V": 9.66, "PBE0-D3(BJ)": 9.54, "r²SCAN-D4": 9.62, "B2GP-PLYP-D3(BJ)": 9.56, "CCSD(T)": 9.71}, {"member": "e⁻ + SnH(NH2)3 → Sn(NH2)3⁺ + H + 2 e⁻", "note": "Sn(NH2)3⁺ keeps 2 imaginary modes, of up to 77i cm⁻¹, which pushing the atoms that way didn't remove.", "ωB97M-V": 9.54, "PBE0-D3(BJ)": 9.42, "r²SCAN-D4": 9.53, "B2GP-PLYP-D3(BJ)": 9.46, "CCSD(T)": 9.62}], "agreement": {"margin": 0.05, "all methods": {"on_each_member's_sign": {"agree": 3, "disagree": 0}, "on_each_pair's_order": {"agree": 3, "disagree": 0}}, "PBE0-D3(BJ) against ωB97M-V": {"on_each_member's_sign": {"agree": 3, "disagree": 0}, "on_each_pair's_order": {"agree": 3, "disagree": 0}, "mean_difference": -0.11, "mean_absolute_difference_as_percent_of_the_mean_size": 1.1, "mean_absolute_difference_in_changes_between_members_as_percent_of_their_mean_size": 6.7}, "r²SCAN-D4 against ωB97M-V": {"on_each_member's_sign": {"agree": 3, "disagree": 0}, "on_each_pair's_order": {"agree": 3, "disagree": 0}, "mean_difference": -0.0233, "mean_absolute_difference_as_percent_of_the_mean_size": 0.2, "mean_absolute_difference_in_changes_between_members_as_percent_of_their_mean_size": 6.7}, "B2GP-PLYP-D3(BJ) against ωB97M-V": {"on_each_member's_sign": {"agree": 3, "disagree": 0}, "on_each_pair's_order": {"agree": 3, "disagree": 0}, "mean_difference": -0.0967, "mean_absolute_difference_as_percent_of_the_mean_size": 1.0, "mean_absolute_difference_in_changes_between_members_as_percent_of_their_mean_size": 6.7}, "CCSD(T) against ωB97M-V": {"on_each_member's_sign": {"agree": 3, "disagree": 0}, "on_each_pair's_order": {"agree": 3, "disagree": 0}, "mean_difference": 0.0533, "mean_absolute_difference_as_percent_of_the_mean_size": 0.5, "mean_absolute_difference_in_changes_between_members_as_percent_of_their_mean_size": 11.1}}}, {"quantity": "the threshold at 0 K of dissociative attachment, with the electron on what remains, in eV", "methods_and_checks": ["A threshold is the least energy that an electron has to bring for the parts at rest, with no barrier or resonance calculated, and a negative one means that the step gives out energy. Single points in PySCF, in a triple-zeta basis with diffuse functions (quadruple zeta for CCSD(T)), on ωB97X-D3(BJ) structures, with a shared spin–orbit shift and, unless the value is vertical, zero-point energy. A member may never have been made. Each ion has the lowest form that any start reached. Other isomers weren't searched for, and may lie lower. Thresholds of attachment aren't checked against measurements."], "members": [{"member": "e⁻ + SnH3(NH2) → SnH2(NH2)⁻ + H", "ωB97M-V": 1.31, "PBE0-D3(BJ)": 1.25, "r²SCAN-D4": 1.23, "B2GP-PLYP-D3(BJ)": 1.26, "CCSD(T)": 1.3}, {"member": "e⁻ + SnH2(NH2)2 → SnH(NH2)2⁻ + H", "ωB97M-V": 1.18, "PBE0-D3(BJ)": 1.14, "r²SCAN-D4": 1.11, "B2GP-PLYP-D3(BJ)": 1.11, "CCSD(T)": 1.16}, {"member": "e⁻ + SnH(NH2)3 → Sn(NH2)3⁻ + H", "ωB97M-V": 0.98, "PBE0-D3(BJ)": 0.94, "r²SCAN-D4": 0.9, "B2GP-PLYP-D3(BJ)": 0.88, "CCSD(T)": 0.95}], "agreement": {"margin": 0.05, "all methods": {"on_each_member's_sign": {"agree": 3, "disagree": 0}, "on_each_pair's_order": {"agree": 3, "disagree": 0}}, "PBE0-D3(BJ) against ωB97M-V": {"on_each_member's_sign": {"agree": 3, "disagree": 0}, "on_each_pair's_order": {"agree": 3, "disagree": 0}, "mean_difference": -0.0467, "mean_absolute_difference_as_percent_of_the_mean_size": 4.0, "mean_absolute_difference_in_changes_between_members_as_percent_of_their_mean_size": 6.1}, "r²SCAN-D4 against ωB97M-V": {"on_each_member's_sign": {"agree": 3, "disagree": 0}, "on_each_pair's_order": {"agree": 3, "disagree": 0}, "mean_difference": -0.0767, "mean_absolute_difference_as_percent_of_the_mean_size": 6.6, "mean_absolute_difference_in_changes_between_members_as_percent_of_their_mean_size": 3.0}, "B2GP-PLYP-D3(BJ) against ωB97M-V": {"on_each_member's_sign": {"agree": 3, "disagree": 0}, "on_each_pair's_order": {"agree": 3, "disagree": 0}, "mean_difference": -0.0733, "mean_absolute_difference_as_percent_of_the_mean_size": 6.3, "mean_absolute_difference_in_changes_between_members_as_percent_of_their_mean_size": 15.2}, "CCSD(T) against ωB97M-V": {"on_each_member's_sign": {"agree": 3, "disagree": 0}, "on_each_pair's_order": {"agree": 3, "disagree": 0}, "mean_difference": -0.02, "mean_absolute_difference_as_percent_of_the_mean_size": 1.7, "mean_absolute_difference_in_changes_between_members_as_percent_of_their_mean_size": 6.1}}}]}